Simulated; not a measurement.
{"formula": "MgCu3Zn9", "space_group": "C2/m", "property": "orbital make-up of the electronic states", "method": {"name": "r²SCAN, with Löwdin's projections of the states", "program": "our DFT code", "known_error": "In our tests on 61 crystals, our DFT code and VASP agreed within 0.05 eV on a centre and 1 point on a share nine times in ten, but another choice of orbitals often changes a share by 10 to 60% of itself, and typically moves a centre by 0.1 eV, or by 0.3 for an early metal's d and 0.7 for a metal's p."}, "notes": ["Our DFT code projects the states on free atoms' orbitals, made orthogonal by Löwdin's method, and our own script averages over energy, so counts and shares are approximate.", "A shell's centre is the mean energy of the middle 80% of its filled states, over all its element's atoms, and its marks are the means around their 10% and 90% points. Its count includes its share of the bonds, so a formally empty shell has one too.", "In our tests against measurement (in arXiv:1505.05245 and arXiv:2007.11150), r²SCAN put the d states of Zn and Cd 1.6 to 3.2 eV too high.", "Energies are from the Fermi level, and states are counted down to −12 eV, or −17 for Zn 3d. A shell may have gaps between its marks, so its centre is a mean and needn't be a level. Weight in a distant band can pull a mark far out, and the centre too.", "Densities of states are of both spins, and are converged to about 5%, except beside narrow peaks and in dips. Those at the Fermi level are averaged over about 0.1 eV, so beside a steep edge they take in its tail."], "caution": "Some of these results are doubtful; see the notes after them.", "values": {"filled_shells": {"Cu 3d": {"electrons_per_atom": 9.8, "centre_eV": -3.76, "lower_mark_eV": -4.8, "upper_mark_eV": -2.8}, "Zn 3d": {"electrons_per_atom": 10.0, "centre_eV": -7.95, "lower_mark_eV": -8.6, "upper_mark_eV": -7.4}}, "states_at_the_fermi_level_per_eV_per_atom": 0.26, "mean_states_per_eV_per_atom_in_ranges_from_the_fermi_level": {"−1.5 to 0 eV": 0.25, "−0.3 to 0 eV": 0.23, "0 to 0.3 eV": 0.28, "0 to 1.5 eV": 0.26}, "shares_at_the_fermi_level_percent": {"Cu 3d": 6, "Zn 3d": 2, "the rest": 92}, "states_at_the_fermi_level_per_eV_per_atom_of_its_element": {"Cu 3d": 0.068, "Zn 3d": 0.006}}, "structure": {"cell": {"a": 4.994, "b": 12.09, "c": 6.535, "beta": 111.8}, "sites": [["Mg", "2a", 0, 0, 0], ["Cu", "2c", 0, 0, 0.5], ["Cu", "4e", 0.25, 0.25, 0], ["Zn", "2d", 0, 0.5, 0.5], ["Zn", "8j", 0.1114, 0.3899, 0.2166], ["Zn", "8j", 0.1616, 0.1755, 0.3434]], "relaxed_in": "r²SCAN", "starting_structure": "a calculated one from the Alexandria database"}, "ground_state": {"method": "r²SCAN", "program": "our DFT code", "energy_above_hull_meV_per_atom": 28, "magnetic_order": "none"}, "notes_on_the_results": {"notes": ["Within 1.5 eV of the Fermi level the density of states, per eV and atom and averaged over about 0.1 eV, is highest (0.36) at +0.35 eV. Within 1.5 eV of the Fermi level it is lowest (0.18) at −0.50 eV.", "The rest of the states lies in shells that aren't named, such as most elements' outer s, or in no orbital, as between the atoms. At the Fermi level it is so large that the named shells are a poor description. Most metals' empty p shells aren't projected on, so their neighbours' counts and shares take in part of that weight."]}, "run_times": {"this_property": ["Our DFT code, r²SCAN single point with density of states (13 atoms, 384 k-points, 2,475-point k-mesh for the density of states): 59 s on 16 vCPUs (AMD EPYC)."]}}